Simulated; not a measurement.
{"formula": "CsNaTiO3", "space_group": "Cmcm", "property": "point defect", "of": {"defect": "O vacancy", "site": ["O", "8e", 0.2885, 0, 0]}, "method": {"name": "DD-RSH-CAM supercell at one k-point, with the atoms held where r²SCAN left them after a search in PBEsol, and corrected for its size", "program": "Our DFT code for the hybrid's energies, with VASP 6.6.1 for the search and the defect's orbitals, our DFT code for the band gap and the permittivities, and pydefect 0.10.1 for the correction", "known_error": "Seven anion vacancies' levels were 0.2 eV from measured ones on average. Those checks against measurement, and any on this hybrid's levels in the notes, took its energies from VASP, and weren't repeated with our DFT code's, which are used here."}, "notes": ["Only the nearest neighbours are listed, so longer bonds may be left out.", "The remaining notes are on the crystal's structure and ground state.", "In a wide-gap oxide of Ti, V, Nb, Ta, Mo or W, the gap in r²SCAN is typically 0 to 15% below the measured edge of absorption, by our tests."], "caution": "Some of these results are doubtful; see the notes after them.", "structure": {"cell": {"a": 6.007, "b": 11.207, "c": 5.627}, "sites": [["Cs", "4c", 0, 0.2317, 0.25], ["Na", "4c", 0, 0.9265, 0.25], ["Ti", "4c", 0, 0.5484, 0.25], ["O", "4c", 0, 0.7045, 0.25], ["O", "8e", 0.2885, 0, 0]], "relaxed_in": "r²SCAN", "starting_structure": "a calculated one from the Materials Project"}, "values": {"host_band_gap_eV": 7.2, "stable_charges": [2, 1, 0], "further_charges_may_be_stable": true, "transition_levels": [{"charges": "+2/+1", "above_valence_band_eV": 4.66, "below_conduction_band_eV": 2.54}, {"charges": "+1/0", "above_valence_band_eV": 5.04, "below_conduction_band_eV": 2.15}]}, "ground_state": {"method": "r²SCAN", "program": "our DFT code", "energy_above_hull_meV_per_atom": 0, "magnetic_order": "none"}, "notes_on_the_results": {"notes": ["Charges from +2 to 0 were calculated, in a supercell of 72 atoms whose images lie 11.2 Å apart. There, at one mean-value k-point, away from Γ, VASP relaxed eight defect structures with PBEsol, and then, with r²SCAN, the best at each charge that the defect held. A relaxation stops, often at its first step in the second functional, once it is predicted to gain under 4 meV more in the first or 8 meV in the second, and that gain is counted. One that runs out of steps may have up to 50 meV left. The size correction (after Kumagai and Oba) uses a static permittivity of 7.4 to 16.1 by axis. Of two sites it is on the one that is lowest at a charge of +2, by 1.79 eV in PBEsol. Its other charges were started only there, and on another site its levels may differ.", "VASP then ran DD-RSH-CAM on three of the defect's structures and on the perfect cell, with the atoms held. Those are the states that were stable in r²SCAN or might become so, and the hybrid hasn't tested any other charge. The valence-band top is the perfect cell's highest level, moved by r²SCAN's step from its k-point to the true top, and the gap of 7.2 eV is DD-RSH-CAM's by our DFT code. DD-RSH-CAM's share of exact exchange falls from 100% at short range to 29% at long range, which is the inverse of the crystal's electronic permittivity, and is half way between at 0.4 Å. Where a band edge is made of d levels whose shell isn't full, DD-RSH-CAM's gap can be far too wide: by 1 to 3 eV in the monoxides from MnO to NiO (Liu et al., 2020, J. Phys.: Condens. Matter 32, 015502). In our tests it is 0.7 eV too wide in TiO₂, whose shell is empty, and in LiCoO₂, whose cobalt has no moment, it is 6.5 eV where HSE06 gives 4.2. Our DFT code then ran each of VASP's DD-RSH-CAM supercells again, with its own PAW files, starting from VASP's spins, and sought no other spin. The hybrid's energies and forces, the potentials for its size corrections and the perfect cell's levels are all our DFT code's. VASP's runs give only the shapes and heights of the defect's orbitals, which decide whether a state counts, and the atoms' shares of the spin.", "As the Fermi level rises through the gap, the defect's charge goes from +2 to +1, then 0. (+2/+1) lies 4.66 eV above the valence-band top and 2.54 eV below the conduction-band bottom. (+1/0) lies 5.04 eV above the valence-band top and 2.15 eV below the conduction-band bottom. No negative state was found to be stable in the gap.", "Counting from the valence-band top, the study from r²SCAN's energies, in HSE06's gap of 5.2 eV, has (+2/+1) at 3.05 eV; (+1/0) at 3.70 eV. That puts (+2/+1) 2.12 eV and (+1/0) 1.46 eV below HSE06's conduction-band bottom.", "At a charge of +2, one O atom nearby moves 1.1 Å, to lie between two empty sites, and then has 2 Ti at 1.85 Å. At a charge of +1, with one unpaired electron and 71% of the atoms' spin on two Ti, its 2 nearest Ti (at first 1.97 Å away) move about 0.15 Å outwards, and its 2 nearest Na (at first 2.38 Å away) move about 0.15 Å outwards. At a charge of 0, its 2 nearest Ti (at first 1.97 Å away) move about 0.05 Å outwards, and its 2 nearest Na (at first 2.38 Å away) move about 0.05 Å outwards.", "At a charge of +2, DD-RSH-CAM leaves a force of 0.7 eV/Å, net of any in the perfect cell, on an atom, so that state might gain up to some tenths of an eV by relaxing.", "No run was made at a negative charge, since the search stops where PBEsol shows no level of the defect's own for more electrons, so such a state isn't ruled out."]}, "run_times": {"this_property": ["Our DFT code, r²SCAN DFPT permittivity and Born charges with their ground state (12 atoms, 48 k-points, further k-points of its own for the field's response): 11 s on 16 vCPUs (AMD EPYC).", "Our DFT code, RPA@r²SCAN dielectric matrix at one q-point with its ground state (12 atoms, 4 k-points, 790 empty bands, 150 eV screening cutoff): 12 s on 16 vCPUs (Intel Xeon).", "Our DFT code, DD-RSH-CAM single point (12 atoms, 36 k-points): 27 s on 16 vCPUs (Intel Xeon).", "Our DFT code, DD-RSH-CAM's screened stand-in single point with band energies, 2 runs (12 atoms, 36 k-points, bands at 1 k-point): 37 to 55 s each on 16 vCPUs (Intel Xeon).", "Our DFT code, r²SCAN single point (12 atoms, 48 k-points): 11 s on 4 vCPUs (Intel Xeon).", "Our DFT code, HSE06 single point with band energies, 2 runs (12 atoms, 36 k-points, bands at 1 k-point): 20 s each on 16 vCPUs (AMD EPYC).", "Our DFT code, r²SCAN single point with band energies (12 atoms, 90 k-points, bands at 4 k-points): 15 s on 4 vCPUs (Intel Xeon).", "Our DFT code, r²SCAN DFPT Γ-point phonons, permittivity and Born charges with their ground state (12 atoms, 48 k-points, further k-points of its own for the field's response): 19 s on 16 vCPUs (AMD EPYC).", "pydefect, finite-size charge corrections, 11 runs: 2 to 3 s each on 4 vCPUs, summing to 24 s.", "Our DFT code, DD-RSH-CAM single point of a supercell, 4 runs (1 k-point): from 11 min (71 atoms) to 26 min (71 atoms, spin-polarised) on 4 vCPUs (Intel Xeon), summing to 65 min.", "Its runs, timed or not, include those on the perfect crystal, and the semilocal search for the defect's structures."]}}